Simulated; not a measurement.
{"formula": "Zr3CoC", "space_group": "Cmcm", "property": "orbital make-up of the electronic states", "method": {"name": "r²SCAN, with Löwdin's projections of the states", "program": "our DFT code", "known_error": "In our tests on 61 crystals, our DFT code and VASP agreed within 0.05 eV on a centre and 1 point on a share nine times in ten, but another choice of orbitals often changes a share by 10 to 60% of itself, and typically moves a centre by 0.1 eV, or by 0.3 for an early metal's d and 0.7 for a metal's p."}, "notes": ["Our DFT code projects the states on free atoms' orbitals, made orthogonal by Löwdin's method, and our own script averages over energy, so counts and shares are approximate.", "A shell's centre is the mean energy of the middle 80% of its filled states, over all its element's atoms, and its marks are the means around their 10% and 90% points. Its count includes its share of the bonds, so a formally empty shell has one too.", "Energies are from the Fermi level, and states are counted down to −12 eV, or −17 for Zr 4d and C 2p. A shell may have gaps between its marks, so its centre is a mean and needn't be a level. Weight in a distant band can pull a mark far out, and the centre too.", "Densities of states are of both spins, and are converged to about 5%, except beside narrow peaks and in dips. Those at the Fermi level are averaged over about 0.1 eV, so beside a steep edge they take in its tail.", "The rest of the states lies in shells that aren't named, such as most elements' outer s, or in no orbital, as between the atoms. Most metals' empty p shells aren't projected on, so their neighbours' counts and shares take in part of that weight.", "The remaining notes are on the crystal's structure and ground state.", "r²SCAN puts the magnetic metals Cr, Fe and Co too low in energy beside many of their compounds, so one that has been made can seem unstable, most of all where that element is among its competing phases.", "r²SCAN can give a metal moments that are too large, or that the real one lacks, and can choose the wrong order."], "caution": "The crystal's structure or ground state is in some doubt; see the notes after the results.", "values": {"filled_shells": {"Zr 4d": {"electrons_per_atom": 3.0, "centre_eV": -1.93, "lower_mark_eV": -4.9, "upper_mark_eV": -0.3}, "Co 3d": {"electrons_per_atom": 7.8, "centre_eV": -1.94, "lower_mark_eV": -2.9, "upper_mark_eV": -0.9}, "C 2p": {"electrons_per_atom": 3.3, "centre_eV": -2.82, "lower_mark_eV": -4.2, "upper_mark_eV": -1.2}}, "states_at_the_fermi_level_per_eV_per_atom": 0.68, "mean_states_per_eV_per_atom_in_ranges_from_the_fermi_level": {"−1.5 to 0 eV": 0.97, "−0.3 to 0 eV": 0.84, "0 to 0.3 eV": 0.58, "0 to 1.5 eV": 0.67}, "shares_at_the_fermi_level_percent": {"Zr 4d": 62, "Co 3d": 17, "C 2p": 4, "the rest": 17}, "states_at_the_fermi_level_per_eV_per_atom_of_its_element": {"Zr 4d": 0.7, "Co 3d": 0.58, "C 2p": 0.15}}, "structure": {"cell": {"a": 3.319, "b": 11.338, "c": 8.896}, "sites": [["Zr", "4c", 0, 0.0677, 0.25], ["Zr", "8f", 0, 0.3681, 0.0647], ["Co", "4c", 0, 0.7491, 0.25], ["C", "4a", 0, 0, 0]], "relaxed_in": "r²SCAN", "starting_structure": "a calculated one from the Open Quantum Materials Database"}, "ground_state": {"method": "r²SCAN", "program": "our DFT code", "energy_above_hull_meV_per_atom": 70, "magnetic_order": "antiferromagnetic", "kind_of_order_is_decided_in_this_method": false}, "notes_on_the_results": {"notes": ["Within 1.5 eV of the Fermi level the density of states, per eV and atom and averaged over about 0.1 eV, is highest (1.19) at −1.20 eV. Within 1.5 eV of the Fermi level it is lowest (0.45) at +0.70 eV.", "The remaining notes are on the crystal's structure and ground state.", "The magnetic order is undecided, since the lowest states are too close to rank with confidence."]}, "run_times": {"this_property": ["Our DFT code, r²SCAN single point with density of states (20 atoms, 132 k-points, 960-point k-mesh for the density of states, spin-polarised): 3.4 min on 16 vCPUs (AMD EPYC)."]}}